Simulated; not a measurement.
{"formula": "La2IrGa3", "space_group": "Fmmm", "property": "electric field gradients and quadrupole couplings", "method": {"name": "r²SCAN", "program": "dft", "known_error": "These runs use's own PAW data, which differ from the ground state's."}, "notes": ["The gradients are for atoms at rest. Vzz is the tensor's principal value of largest size. A coupling is the size of eQVzz/h, for the isotope's tabulated quadrupole moment Q (Stone, IAEA, INDC(NDS)-0833, 2021). A site's number counts its element's sites in the structure's order.", "Spin–orbit coupling is left out, which can move the gradients at and beside Ir. In our tests it moved some heavy elements' by next to nothing, and Bi's in Bi₂Se₃ by over half."], "caution": "Some of these results are doubtful; see the notes after them.", "values": {"sites": {"La1": {"Vzz_1e21_V_per_m2": -6.59, "asymmetry": 0.39, "isotope": "139La", "quadrupole_coupling_size_MHz": 32.8, "highest_NQR_line_MHz": 6.92}, "La2": {"Vzz_1e21_V_per_m2": 2.89, "asymmetry": 0.37, "isotope": "139La", "quadrupole_coupling_size_MHz": 14.4, "highest_NQR_line_MHz": 3.04}, "Ir": {"Vzz_1e21_V_per_m2": 45.1, "asymmetry": 0.02, "Vzz_axis": "along a", "isotope": "191Ir", "quadrupole_coupling_size_MHz": 890, "highest_NQR_line_MHz": 445}, "Ga1": {"Vzz_1e21_V_per_m2": 6.45, "asymmetry": 0.68, "isotope": "69Ga", "quadrupole_coupling_size_MHz": 26.7, "highest_NQR_line_MHz": 14.3}, "Ga2": {"Vzz_1e21_V_per_m2": 6.53, "asymmetry": 0.75, "isotope": "69Ga", "quadrupole_coupling_size_MHz": 27.0, "highest_NQR_line_MHz": 14.7}}}, "structure": {"cell": {"a": 8.469, "b": 8.778, "c": 15.019}, "sites": [["La", "8f", 0.25, 0.25, 0.25], ["La", "8g", 0.2298, 0, 0], ["Ir", "8i", 0, 0, 0.1632], ["Ga", "8i", 0, 0, 0.3303], ["Ga", "16m", 0, 0.2471, 0.4153]], "relaxed_in": "r²SCAN", "starting_structure": "a calculated one from the Alexandria database"}, "ground_state": {"method": "r²SCAN", "program": "dft", "energy_above_hull_meV_per_atom": 62, "magnetic_order": "none"}, "notes_on_the_results": {"notes": ["By Löwdin's projections in the DFT code, Ir's d orbitals hold 8.09 electrons, and dxy + dx²−y² − (dxz + dyz)/2 − dz² is −0.16, with z along the axis of Vzz. These counts move charge from anions to cations, so they compare only between sites with like neighbours, and to about 0.03 electron. A positive imbalance makes Vzz more positive, but uneven p orbitals, which aren't counted, often outweigh it.", "The gradient at Ir is less sure than the known error says.", "At La1, La2, Ga1 and Ga2, a coarser mesh of k-points may change the gradient by up to a quarter, or by 0.04 × 10²¹ V/m² where it is small."]}, "run_times": {"this_property": ["r²SCAN single point with electric field gradients (12 atoms, 720 k-points): 1.8 min on 4 vCPUs (Intel Xeon).", "r²SCAN single point with electric field gradients on a coarser k-mesh as a check (12 atoms, 360 k-points): 1.9 min on 4 vCPUs (Intel Xeon).", "r²SCAN single point (12 atoms, 360 k-points): 11 s on 16 vCPUs (AMD EPYC).", "Together these used 18 vCPU-minutes."]}}